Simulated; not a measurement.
{"reaction": "GaCl2(NiPr2) → GaHCl2 + iPrN=CMe2", "what": "β-Hydride elimination from NiPr2 in dichloro(diisopropylamido)gallium, in the gas", "ligands": {"NiPr2": "diisopropylamido"}, "about": "Each species is calculated as one uncharged molecule in vacuum, in its lowest form found, whatever its form in a real solid, liquid or vapour. Molecules are chosen to fill series, and some have never been made.", "series": ["β-Hydride elimination from NiPr2 in MCl2(NiPr2), in the gas", "β-Hydride elimination from X in GaCl2X, in the gas", "β-Hydride elimination from NiPr2 in Ga(NiPr2)Z2, in the gas"], "method": {"program": "The DFT code, in Gaussian basis sets, with all electrons and scalar relativity (X2C).", "structures": "Shapes, conformers and spins were searched with the learned potential OrbMol-v2. The lowest few of each spin were then relaxed in PBE0-D3(BJ), which also gave the harmonic vibrations. That used x2c-TZVPPall on C and H, and the energies' basis on other atoms.", "energies": "Single points on those structures, each with a search for lower electronic states, in x2c-TZVPPall (quadruple zeta from K on) with added diffuse functions, and with no counterpoise correction. Open shells are unrestricted, and so is a singlet where that lowers it. Each species has the spin that is lowest in ωB97M-V, which is the main method. ωB97M(2) is a double hybrid.", "CCSD(T)": "On restricted Hartree–Fock orbitals, in x2c-TZVPPall, plus MP2's change on going to x2c-QZVPPall with added diffuse functions. Hf to Hg instead have cc-pwCVTZ-PP and cc-pwCVQZ-PP, with core potentials. The valence is correlated, with any shells just under it, and the rest is frozen. It isn't extrapolated to a complete basis.", "thermal_terms": "An ideal gas at 1 bar, of rigid rotors with PBE0-D3(BJ)'s unscaled harmonic vibrations. The entropy of modes under about 100 cm⁻¹ is damped by Grimme's formula. Only one conformer counts, so entropies and free energies of floppy molecules are rough. All the methods share these terms, and the spin–orbit shift.", "charges_and_bond_orders": "Intrinsic charges and spin populations come from the DFT code's own form of intrinsic atomic orbitals, and bond orders are Wiberg–Mayer indices in similar orbitals.", "spin_orbit_coupling": "Only degenerate radicals' first-order lowering is counted, from their PBE0 orbitals, or for a free atom from the DFT code's built-in PBE atom."}, "check_against_measurements": "This kind of step is unchecked, as the check had no such case. On 16 measured enthalpies of reductive elimination (of H2, CH4, SiH4 or a halogen, mostly from groups 13 and 14), ωB97M-V is off by a mean of 11 kJ/mol (3.7%), and passes the marks that were set beforehand.", "check_of_the_search": "Of 139 random reactions that were searched again, with 2.5 times the effort and other random starts, 0 of 263 species and 2 of 32 saddles came out over 4 kJ/mol lower. The largest fall in a barrier was 41 kJ/mol (13%). The reaction enthalpies moved by a mean of 0.1 kJ/mol (0.04%). That leaves out 1 whose repeat hadn't ended.", "products_less_reactants": {"enthalpy_at_298_K_kJ_per_mol": {"ωB97M-V": 104.4, "PBE0-D3(BJ)": 110.6, "r²SCAN-D4": 102.4, "ωB97M(2)": 110.6, "CCSD(T)": 112.5}, "agreement": "The 5 values agree on its sign. They span 10 kJ/mol, or 10% of ωB97M-V's.", "its_parts_kJ_per_mol": {"ωB97M-V electronic energy": 123.4, "spin–orbit shift": 0.0, "PBE0-D3(BJ) zero-point energy": -20.3, "heating to 298 K": 1.4}, "PBE0-D3(BJ)_entropy_at_298_K_J_per_mol_K": 194, "ωB97M-V_Gibbs_energy_at_1_bar_kJ_per_mol": {"298 K": 47, "500 K": 6, "700 K": -35}, "D3(BJ)_dispersion's_part_of_PBE0's_value_kJ_per_mol": 21.6}, "barrier": {"path": "One step, in the reactant's spin, in which a hydrogen moves from the ligand's β carbon to the centre, through a four-membered ring. No other mechanism was searched, and one may be faster.", "search": "It's the lowest found in 24 tries with the learned potential OrbMol-v2, refined in PBE0-D3(BJ). Only the potential's own saddle, which lies close by, was followed downhill to both sides.", "check_against_measurements": "This reaction counts as unchecked, as the check had too few cases like it. A check on 9 measured activation energies (of β-hydride elimination from alkyls of B, Al and Ga, and of the decay of SiH4, Si2H6 and GeH4) missed its marks, as only 5 gave a saddle in PBE0. With ωB97M-V added for such saddles, 9 of the same cases give one, and ωB97M-V is off by a mean of 10 kJ/mol (6.3%), and most on Si2H6, whose saddle lies under its products. Its changes between like molecules are 83% off, and too few are clear for a verdict.", "from_the_separate_reactants_to_the_saddle_without_tunnelling": {"enthalpy_at_298_K_kJ_per_mol": {"ωB97M-V": 145.8, "PBE0-D3(BJ)": 141.2, "r²SCAN-D4": 130.5, "ωB97M(2)": 148.1, "CCSD(T)": 148.4}, "agreement": "The 5 values agree on its sign. They span 18 kJ/mol, or 12% of ωB97M-V's.", "its_parts_kJ_per_mol": {"ωB97M-V electronic energy": 162.6, "spin–orbit shift": 0.0, "PBE0-D3(BJ) zero-point energy": -15.5, "heating to 298 K": -1.3}, "PBE0-D3(BJ)_entropy_at_298_K_J_per_mol_K": -6, "ωB97M-V_Gibbs_energy_at_1_bar_kJ_per_mol": {"298 K": 148, "500 K": 148, "700 K": 148}, "D3(BJ)_dispersion's_part_of_PBE0's_value_kJ_per_mol": -1.3}, "saddle_in_PBE0-D3(BJ)": {"imaginary_wavenumber_cm⁻¹": 753, "breaking": [{"bond": "C–H", "length_Å": 1.623, "order": 0.32}, {"bond": "Ga–N", "length_Å": 1.949, "order": 0.57}], "forming": [{"bond": "Ga–H", "length_Å": 1.687, "order": 0.46}], "moving_hydrogen's_intrinsic_charge_e": -0.11, "centre's_intrinsic_charge_e": 0.76, "atoms_Å": "Ga 0.000 0.000 0.000; Cl -1.740 -0.564 1.113; Cl 1.641 0.947 0.981; C 1.162 0.609 -2.759; C 0.049 -0.271 -2.263; C -1.120 -0.398 -3.194; N 0.436 -1.272 -1.411; C -0.242 -2.571 -1.393; C 0.218 -3.318 -0.153; C 0.112 -3.380 -2.633; H 1.909 0.774 -1.984; H 1.646 0.067 -3.578; H 0.791 1.563 -3.131; H -0.577 0.888 -1.314; H -1.460 0.588 -3.505; H -0.792 -0.934 -4.089; H -1.949 -0.943 -2.747; H -1.334 -2.456 -1.337; H -0.233 -4.311 -0.119; H -0.066 -2.794 0.760; H 1.304 -3.429 -0.168; H 1.195 -3.502 -2.696; H -0.231 -2.912 -3.555; H -0.343 -4.370 -2.577"}}, "rates": {"method": "Transition-state theory for this one path, with no tunnelling or recrossing. It's capped where the step or its reverse would outrun the collisions of hard spheres 5 Å across. It's the forward rate alone, in the high-pressure limit, so a small molecule at a reactor's pressure can be far slower, and a surface far faster. The rates aren't checked against measurements, and an error of 10 kJ/mol changes one 8-fold at 300 °C. The methods share their entropies, whose error can be tenfold too, and isn't in the spread.", "200 °C": {"log10_of_the_rate_per_s": {"ωB97M-V": -3.3, "PBE0-D3(BJ)": -2.8, "r²SCAN-D4": -1.6, "ωB97M(2)": -3.6, "CCSD(T)": -3.6}, "spread_across_methods_in_powers_of_ten": 2.0, "in_ωB97M-V": {"set_by": "the saddle", "ΔH_kJ_per_mol": 146, "log10_of_the_prefactor_of_exp(−ΔH/RT)_per_s": 12.8}}, "300 °C": {"log10_of_the_rate_per_s": {"ωB97M-V": -0.4, "PBE0-D3(BJ)": 0.0, "r²SCAN-D4": 1.0, "ωB97M(2)": -0.6, "CCSD(T)": -0.6}, "spread_across_methods_in_powers_of_ten": 1.6, "in_ωB97M-V": {"set_by": "the saddle", "ΔH_kJ_per_mol": 146, "log10_of_the_prefactor_of_exp(−ΔH/RT)_per_s": 12.9}}, "400 °C": {"log10_of_the_rate_per_s": {"ωB97M-V": 1.7, "PBE0-D3(BJ)": 2.1, "r²SCAN-D4": 2.9, "ωB97M(2)": 1.5, "CCSD(T)": 1.5}, "spread_across_methods_in_powers_of_ten": 1.4, "in_ωB97M-V": {"set_by": "the saddle", "ΔH_kJ_per_mol": 146, "log10_of_the_prefactor_of_exp(−ΔH/RT)_per_s": 13.0}}}, "species": [{"species": "GaCl2(NiPr2)", "name": "dichloro(diisopropylamido)gallium", "formula": "C6H14Cl2GaN", "spin": "singlet", "starts_relaxed": {"by the learned potential": 32, "by DFT, until clearly higher": 1}, "in_PBE0-D3(BJ)": {"bonds_to_the_centre": [{"ligand": "Cl", "count": 2, "distances_Å": {"Ga–Cl": 2.127}, "bond_order": 0.96, "relaxed_force_constant_N_per_m": 243, "ligand's_intrinsic_charge_e": -0.31}, {"ligand": "NiPr2", "count": 1, "distances_Å": {"Ga–N": 1.79}, "bond_order": 1.02, "relaxed_force_constant_N_per_m": 402, "ligand's_intrinsic_charge_e": -0.21}], "angles_degrees": {"Cl–Ga–Cl": [115], "Cl–Ga–N": [119, 125]}, "centre's_charge_e": {"intrinsic": 0.83, "Bader": 1.61}, "dipole_moment_D": 3.28, "highest_filled_level_eV": -6.78, "orbital_gap_eV": 5.74, "zero_point_energy_kJ_per_mol": 519.6, "entropy_at_298_K_J_per_mol_K": 493, "strongest_harmonic_infrared_bands_[cm⁻¹,km/mol]": [[436, 81], [1217, 60], [1225, 79], [3045, 57], [3129, 143]], "atoms_Å": "Ga 0.000 0.000 0.000; Cl -0.193 2.098 0.289; Cl 0.289 -1.140 1.769; C 0.885 0.239 -3.747; C -0.296 0.240 -2.785; C -1.610 -0.031 -3.507; N -0.088 -0.670 -1.658; C 0.037 -2.098 -1.950; C -1.086 -2.907 -1.319; C 1.405 -2.639 -1.557; H 1.809 0.489 -3.224; H 1.017 -0.735 -4.224; H 0.729 0.974 -4.540; H -0.363 1.245 -2.358; H -1.766 0.703 -4.299; H -1.620 -1.020 -3.970; H -2.450 0.029 -2.813; H -0.055 -2.198 -3.035; H -1.012 -3.960 -1.599; H -2.059 -2.532 -1.640; H -1.038 -2.851 -0.229; H 1.551 -2.572 -0.476; H 2.198 -2.073 -2.046; H 1.503 -3.689 -1.839"}}, {"species": "GaHCl2", "name": "dichlorohydridogallium", "formula": "HCl2Ga", "spin": "singlet", "starts_relaxed": {"by the learned potential": 16, "by DFT, until clearly higher": 3}, "in_PBE0-D3(BJ)": {"bonds_to_the_centre": [{"ligand": "H", "count": 1, "distances_Å": {"Ga–H": 1.528}, "bond_order": 0.89, "relaxed_force_constant_N_per_m": 253, "ligand's_intrinsic_charge_e": -0.14}, {"ligand": "Cl", "count": 2, "distances_Å": {"Ga–Cl": 2.119}, "bond_order": 1.0, "relaxed_force_constant_N_per_m": 253, "ligand's_intrinsic_charge_e": -0.31}], "angles_degrees": {"Cl–Ga–Cl": [115], "Cl–Ga–H": [122]}, "centre's_charge_e": {"intrinsic": 0.76, "Bader": 1.45}, "dipole_moment_D": 1.77, "highest_filled_level_eV": -9.17, "orbital_gap_eV": 7.42, "zero_point_energy_kJ_per_mol": 24.7, "entropy_at_298_K_J_per_mol_K": 300, "strongest_harmonic_infrared_bands_[cm⁻¹,km/mol]": [[135, 7], [412, 23], [440, 158], [607, 68], [2084, 72]], "atoms_Å": "Ga 0.000 0.000 0.000; H 0.403 -0.931 -1.143; Cl -0.056 2.107 -0.217; Cl -0.547 -0.722 1.916"}}, {"species": "iPrN=CMe2", "name": "N-isopropyl-2-propanimine", "formula": "C6H13N", "smiles": "CC(C)=NC(C)C", "spin": "singlet"}], "run_times": ["search over shapes, conformers and spins, with the learned potential OrbMol-v2, 3 runs (4 to 24 atoms): 16 to 235 s each on 4 vCPUs (AMD EPYC).", "PBE0-D3(BJ) relaxations and vibrations, in the DFT code (24 atoms): 204 s on 16 vCPUs (AMD EPYC).", "single points in four functionals, with PBE0's charges and bond orders, in the DFT code, 2 runs (24 atoms): 127 to 138 s each on 16 vCPUs (AMD EPYC).", "PBE0-D3(BJ) relaxations and vibrations, in the DFT code (4 atoms): 82 s on 4 vCPUs (AMD EPYC).", "single points in four functionals, with PBE0's charges and bond orders, in the DFT code (4 atoms): 36 s on 4 vCPUs (AMD EPYC).", "PBE0-D3(BJ) relaxations and vibrations, in the DFT code (20 atoms): 37 s on 8 vCPUs (AMD EPYC).", "single points in four functionals, with PBE0's charges and bond orders, in the DFT code (20 atoms): 65 s on 8 vCPUs (AMD EPYC).", "CCSD(T) in a triple-zeta basis, and MP2 in a quadruple-zeta one, in the DFT code, 2 runs (24 atoms): 28 to 31 s each on one H200.", "CCSD(T) in a triple-zeta basis, and MP2 in a quadruple-zeta one, in the DFT code (4 atoms): 11 s on 8 vCPUs (AMD EPYC).", "CCSD(T) in a triple-zeta basis, and MP2 in a quadruple-zeta one, in the DFT code (20 atoms): 142 s on 16 vCPUs (AMD EPYC).", "search for the saddle point, with the learned potential OrbMol-v2 (24 atoms): 830 s on 4 vCPUs (AMD EPYC).", "PBE0-D3(BJ) saddle search and vibrations, in the DFT code (24 atoms): 169 s on 16 vCPUs (AMD EPYC)."]}